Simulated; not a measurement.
{"formula": "C16H16O5S", "space_group": "P-1", "property": "point defect", "of": {"defect": "O vacancy", "site": ["O", "2i", 0.3827, 0.7495, 0.5522]}, "method": {"name": "r²SCAN+rVV10 supercell at one k-point, searched from several starting structures in PBEsol, corrected for its size, and set against HSE06's band edges", "program": "VASP 6.6.1, with our DFT code for the band edges and the permittivity, and pydefect 0.10.1 for the correction", "known_error": "Seven anion vacancies' levels were 0.6 eV from measured ones on average; formation energies were 0.5 eV off for Schottky and Frenkel pairs, nearly all in halides, and a like calculation of neutral oxygen vacancies was 0.8 eV off."}, "notes": ["Only the nearest neighbours are listed, so longer bonds may be left out.", "The remaining notes are on the crystal's structure and ground state.", "In a crystal of molecules, the gap in r²SCAN+rVV10 was typically 35 to 45% narrower than by G₀W₀ in our tests."], "caution": "Some of these results are doubtful; see the notes after them.", "values": {"stable_charges": null, "transition_levels": null, "formation_energy_with_fermi_level_at_valence_band_top_eV": null, "formation_energy_with_fermi_level_in_mid_gap_eV": null}, "structure": {"cell": {"a": 8.413, "b": 9.443, "c": 9.797, "alpha": 75.25, "beta": 84.42, "gamma": 70.13}, "sites": [["C", "2i", 0.0126, 0.0578, 0.2875], ["C", "2i", 0.0385, 0.0155, 0.797], ["C", "2i", 0.0293, 0.5796, 0.1916], ["C", "2i", 0.046, 0.7752, 0.5426], ["C", "2i", 0.1036, 0.8525, 0.6301], ["C", "2i", 0.1597, 0.503, 0.0946], ["C", "2i", 0.2089, 1.0005, 0.7985], ["C", "2i", 0.2156, 0.3415, 0.1167], ["C", "2i", 0.2288, 0.5889, 0.9824], ["C", "2i", 0.2756, 0.8398, 0.6318], ["C", "2i", 0.3275, 0.9141, 0.7166], ["C", "2i", 0.3356, 0.2666, 0.0288], ["C", "2i", 0.3502, 0.5158, 0.8937], ["C", "2i", 0.364, 0.3372, 0.5735], ["C", "2i", 0.4017, 0.3555, 0.917], ["C", "2i", 0.4426, 0.2631, 0.4539], ["H", "2i", -0.0347, 0.701, 0.1424], ["H", "2i", 0.0538, 0.9164, 0.1398], ["H", "2i", 0.0648, 0.4791, 0.7786], ["H", "2i", 0.0878, 0.5752, 0.2883], ["H", "2i", 0.1451, 0.0449, 0.2928], ["H", "2i", 0.1412, 0.7183, 0.4706], ["H", "2i", 0.1639, 0.2746, 0.2051], ["H", "2i", 0.1883, 0.7142, 0.9641], ["H", "2i", 0.2519, 0.0557, 0.865], ["H", "2i", 0.2286, 0.3563, 0.5776], ["H", "2i", 0.3772, 0.1414, 0.0466], ["H", "2i", 0.4068, 0.5815, 0.8085], ["H", "2i", 0.3802, 0.3348, 0.3548], ["H", "2i", 0.3899, 0.4449, 0.5645], ["H", "2i", 0.4283, 0.1488, 0.474], ["H", "2i", 0.459, 0.9038, 0.721], ["O", "2i", 0.0983, 0.2287, 0.453], ["O", "2i", 0.3536, 0.888, 0.1215], ["O", "2i", 0.3711, 0.632, 0.2823], ["O", "2i", 0.3827, 0.7495, 0.5522], ["O", "2i", 0.4342, 0.2263, 0.7038], ["S", "2i", 0.4522, 0.7371, 0.1983]], "relaxed_in": "r²SCAN+rVV10", "starting_structure": "a measured one from the Crystallography Open Database"}, "ground_state": {"method": "r²SCAN+rVV10", "program": "our DFT code", "energy_above_hull_meV_per_atom": 226, "magnetic_order": "none"}, "notes_on_the_results": {"notes": ["Charges from +2 to −2 were calculated, in a supercell of 76 atoms whose images lie 8.4 Å apart. There, at one mean-value k-point, away from Γ, VASP relaxed 16 defect structures with PBEsol, and then, with r²SCAN+rVV10, the best at each charge that the defect held. A relaxation stops, often at its first step in the second functional, once it is predicted to gain under 4 meV more in the first or 8 meV in the second, and that gain is counted. One that runs out of steps may have up to 50 meV left. The size correction (after Kumagai and Oba) uses a static permittivity of 3.1 to 3.7 by axis. Of three sites it is on the one that is lowest at a charge of 0, by 0.33 and 3.18 eV in PBEsol. Its other charges were started only there, and on another site its levels may differ. Of the five sites that O has, only three were calculated.", "The band edges are HSE06's, by our DFT code, 3.8 eV apart. Aligned by the mean electrostatic potential, HSE06's valence-band top lies 0.40 eV below r²SCAN+rVV10's, and its conduction-band bottom 0.44 eV above r²SCAN+rVV10's, whose gap is 2.96 eV with the supercell's settings. Unless it is said below, a deep level stays put while those edges move, so its depth changes by that edge's shift.", "The defect's levels aren't settled, since at a charge of +2 the whole cell rearranged. Started from the same rearrangement, the perfect supercell gains nothing that matters in PBEsol, so the rearrangement is the defect's own, and reaches too far for this cell.", "The study goes on without counting those runs of the defect, so none of the numbers below is settled. That leaves no calculated state at a charge of +2, though one there may be stable. It may lie far lower, so any formation energy below may be far too high, and any charge beyond those that were calculated is a guess. The states that are counted give no level in the gap.", "At a charge of 0, one O atom nearby moves 1.1 Å towards the site, and then has 1 C at 1.23 Å, and two C have formed a bond of 1.53 Å.", "Formation energy, not settled: −0.38 eV with the Fermi level in mid-gap (−0.38 eV at the valence-band top and −0.38 eV at the conduction-band bottom), with a chemical potential, counted from the element at 0 K, of −2.56 eV for O, in equilibrium with elemental C, solid CH₄ from the Materials Project and solid H₂O from the Materials Project. By these energies the crystal can't form from H₂ and O₂ at 1000 K and 1 bar (−0.71 eV for H and −1.10 eV for O), so, of the growths that its competing phases allow, the one that needs the least of those gases is taken, whether or not it is the best. Where the energy is below zero, the defect would form until it had moved the Fermi level. These energies put the crystal 226 meV per atom above its competing phases of other formulas, so it is taken as level with them, which narrows the chemical potentials' range or fixes them.", "At a charge of +2 at least one starting structure didn't settle, or rearranged the whole cell, and is left out."]}, "run_times": {"this_property": ["Our DFT code, r²SCAN single point, 2 runs (76 atoms): 13 s (18 k-points) and 48 s (64 k-points) on 16 vCPUs (Intel Xeon).", "Our DFT code, r²SCAN single point with band energies, 3 runs (76 atoms): from 34 s (18 k-points, bands at 52 k-points) to 53 s (18 k-points, bands at 68 k-points) on 16 vCPUs (Intel Xeon), summing to 2.0 min.", "Our DFT code, HSE06 single point with band energies (76 atoms, 12 k-points, bands at 2 k-points): 2.9 min on 32 vCPUs (Intel Xeon).", "Our DFT code, r²SCAN DFPT Γ-point phonons, permittivity and Born charges with their ground state (76 atoms, 24 k-points, further k-points of its own for the field's response): 7.8 min on 16 vCPUs (Intel Xeon).", "pydefect, finite-size charge corrections, 13 runs: 2 to 3 s each on 4 vCPUs (AMD EPYC), summing to 27 s.", "Its runs, timed or not, include those on the perfect crystal, and any on an element, but not those behind its hull of competing phases."]}}